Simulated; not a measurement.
{"formula": "C2H4AgN3S2", "space_group": "P2_1/c", "property": "orbital make-up of the electronic states", "method": {"name": "r²SCAN+rVV10, with Löwdin's projections of the states", "program": "our DFT code", "known_error": "In our tests on 61 crystals, our DFT code and VASP agreed within 0.05 eV on a centre and 1 point on a share nine times in ten, but another choice of orbitals often changes a share by 10 to 60% of itself, and typically moves a centre by 0.1 eV, or by 0.3 for an early metal's d and 0.7 for a metal's p."}, "notes": ["Our DFT code projects the states on free atoms' orbitals, made orthogonal by Löwdin's method, and our own script averages over energy, so counts and shares are approximate.", "A shell's centre is the mean energy of the middle 80% of its filled states, over all its element's atoms, and its marks are the means around their 10% and 90% points. Its count includes its share of the bonds, so a formally empty shell has one too.", "Energies are from the valence-band top, and states are counted down to −12 eV. A shell may have gaps between its marks, so its centre is a mean and needn't be a level. Weight in a distant band can pull a mark far out, and the centre too.", "The shares of the highest filled and the lowest empty state are means over any states that are degenerate with them. Those within 0.3 eV can differ, since a flatter band nearby can outweigh that state.", "The remaining notes are on the crystal's structure and ground state.", "r²SCAN+rVV10 puts Cu's and Ag's filled d levels too high, so such a compound's gap is typically 0.6 to 1.1 eV too narrow, and can close."], "caution": "Some of these results are doubtful; see the notes after them.", "values": {"filled_shells": {"Ag 4d": {"electrons_per_atom": 9.9, "centre_eV": -3.03, "lower_mark_eV": -4.2, "upper_mark_eV": -1.4}, "C 2p": {"electrons_per_atom": 2.0, "centre_eV": -5.51, "lower_mark_eV": -8.9, "upper_mark_eV": -3.6}, "N 2p": {"electrons_per_atom": 3.9, "centre_eV": -5.51, "lower_mark_eV": -10.0, "upper_mark_eV": -1.5}, "H 1s": {"electrons_per_atom": 0.5, "centre_eV": -8.71, "lower_mark_eV": -11.1, "upper_mark_eV": -5.9}, "S 3p": {"electrons_per_atom": 4.4, "centre_eV": -2.88, "lower_mark_eV": -6.6, "upper_mark_eV": -0.6}}, "shares_within_0.3_eV_of_the_valence_band_top_percent": {"S 3p": 58, "Ag 4d": 31, "N 2p": 7, "C 2p": 1, "the rest": 3}, "shares_within_0.3_eV_of_the_conduction_band_bottom_percent": {"C 2p": 13, "N 2p": 13, "S 3p": 11, "H 1s": 2, "Ag 4d": 1, "the rest": 60}, "shares_of_the_highest_filled_state_percent": {"S 3p": 60, "Ag 4d": 31, "N 2p": 6, "C 2p": 1, "the rest": 2}, "shares_of_the_lowest_empty_state_percent": {"S 3p": 13, "N 2p": 8, "C 2p": 6, "H 1s": 3, "Ag 4d": 2, "the rest": 69}}, "structure": {"cell": {"a": 4.264, "b": 16.613, "c": 9.066, "beta": 110.54}, "sites": [["Ag", "4e", 0.2259, 0.0691, 0.0201], ["C", "4e", 0.1044, 0.6676, 0.2187], ["C", "4e", 0.4257, 0.605, 0.7961], ["N", "4e", 0.1253, 0.2237, 0.339], ["N", "4e", 0.1999, 0.6231, 0.1203], ["N", "4e", 0.3962, 0.161, 0.6716], ["H", "4e", 0.079, 0.6288, 0.0026], ["H", "4e", 0.2041, 0.2411, 0.7669], ["H", "4e", 0.2457, 0.2282, 0.4571], ["H", "4e", 0.3664, 0.5779, 0.1615], ["S", "4e", 0.177, 0.526, 0.7575], ["S", "4e", 0.2705, 0.6543, 0.421]], "relaxed_in": "r²SCAN+rVV10", "starting_structure": "a measured one from the Crystallography Open Database"}, "ground_state": {"method": "r²SCAN+rVV10", "program": "our DFT code", "energy_above_hull_meV_per_atom": 89, "magnetic_order": "none"}, "notes_on_the_results": {"notes": ["What a shell has below the lowest energy that is counted, as in the 2s bands of N, O and F, is left out, so its count can be short. That limit may run through a band here, so the marks and centres of H 1s may depend on it.", "The rest of the states lies in shells that aren't named, such as most elements' outer s, or in no orbital, as between the atoms. At the conduction-band bottom it is so large that the named shells are a poor description. Most metals' empty p shells aren't projected on, so their neighbours' counts and shares take in part of that weight."]}, "run_times": {"this_property": ["Our DFT code, r²SCAN+rVV10 single point with density of states (48 atoms, 54 k-points, 364-point k-mesh for the density of states): 2.1 min on 16 vCPUs (AMD EPYC)."]}}